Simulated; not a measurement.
{"formula": "LiYb(CO3)2", "space_group": "C2/c", "property": "orbital make-up of the electronic states", "method": {"name": "r²SCAN, with Löwdin's projections of the states", "program": "our DFT code", "known_error": "In our tests on 61 crystals, our DFT code and VASP agreed within 0.05 eV on a centre and 1 point on a share nine times in ten, but another choice of orbitals often changes a share by 10 to 60% of itself, and typically moves a centre by 0.1 eV, or by 0.3 for an early metal's d and 0.7 for a metal's p."}, "notes": ["Our DFT code projects the states on free atoms' orbitals, made orthogonal by Löwdin's method, and our own script averages over energy, so counts and shares are approximate.", "A shell's centre is the mean energy of the middle 80% of its filled states, over all its element's atoms, and its marks are the means around their 10% and 90% points. Its count includes its share of the bonds, so a formally empty shell has one too.", "What a shell has below the lowest energy that is counted, as in the 2s bands of N, O and F, is left out, so its count can be short.", "Energies are from the valence-band top, and states are counted down to −12 eV. A shell may have gaps between its marks, so its centre is a mean and needn't be a level. Weight in a distant band can pull a mark far out, and the centre too.", "The shares of the highest filled and the lowest empty state are means over any states that are degenerate with them. Those within 0.3 eV can differ, since a flatter band nearby can outweigh that state.", "The rest of the states lies in shells that aren't named, such as most elements' outer s, or in no orbital, as between the atoms. Most metals' empty p shells aren't projected on, so their neighbours' counts and shares take in part of that weight.", "The d shell of Yb is wide enough to take in part of the neighbours' states, so its weight in the filled states can be too high.", "These states are calculated without spin–orbit coupling, which would split Yb 4f.", "The remaining notes are on the crystal's structure and ground state.", "r²SCAN binds trivalent Yb too weakly, by about 0.6 eV for each Yb atom beyond its usual error, and divalent YbCl₂ by 0.4, in our tests against measurement. It also puts Yb's filled 4f levels too high, which narrows the gap of a compound of divalent Yb or closes it.", "Beside the open 4f shell of trivalent Ce, Eu or Yb, the gap in r²SCAN usually opens at the 4f levels, and was 4 to 8 times too narrow in our tests on five oxides.", "r²SCAN can choose the wrong magnetic order, or give one to a crystal that really has none."], "values": {"filled_shells": {"Yb 5d": {"electrons_per_atom": 1.1, "centre_eV": -4.33, "lower_mark_eV": -7.9, "upper_mark_eV": -1.1}, "Yb 4f": {"electrons_per_atom": 13.1, "centre_eV": -1.45, "lower_mark_eV": -2.4, "upper_mark_eV": -0.5}, "C 2p": {"electrons_per_atom": 1.4, "centre_eV": -6.05, "lower_mark_eV": -6.9, "upper_mark_eV": -5.0}, "O 2p": {"electrons_per_atom": 4.8, "centre_eV": -3.22, "lower_mark_eV": -7.3, "upper_mark_eV": -0.6}}, "shares_within_0.3_eV_of_the_valence_band_top_percent": {"O 2p": 76, "Yb 4f": 21, "Yb 5d": 1, "the rest": 1}, "shares_within_0.3_eV_of_the_conduction_band_bottom_percent": {"Yb 4f": 86, "O 2p": 12, "the rest": 1}, "shares_of_the_highest_filled_state_percent": {"O 2p": 80, "Yb 4f": 19, "the rest": 1}, "shares_of_the_lowest_empty_state_percent": {"Yb 4f": 89, "O 2p": 10, "the rest": 1}}, "structure": {"cell": {"a": 9.585, "b": 7.551, "c": 6.675, "beta": 123.56}, "sites": [["Li", "4e", 0, 0.2484, 0.25], ["Yb", "4e", 0, 0.8089, 0.25], ["C", "8f", 0.2285, 0.4504, 0.6303], ["O", "8f", 0.1177, 0.3312, 0.5638], ["O", "8f", 0.1183, 0.0729, 0.1899], ["O", "8f", 0.1994, 0.4025, 0.0198]], "relaxed_in": "r²SCAN", "starting_structure": "a guess, made by putting other elements into another crystal's structure, and relaxing or resizing it with learned potentials"}, "ground_state": {"method": "r²SCAN", "program": "our DFT code", "energy_above_hull_meV_per_atom": 0, "magnetic_order": "antiferromagnetic"}, "run_times": {"this_property": ["Our DFT code, r²SCAN single point with density of states (20 atoms, 6×6×6 k-mesh, 10×10×10 k-mesh for the density of states, spin-polarised): 5.8 min on 16 vCPUs (Intel Xeon)."]}}